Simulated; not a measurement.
{"formula": "BaPtIn3", "space_group": "P4/nmm", "property": "relaxed structure and formation energy", "method": {"name": "r²SCAN", "program": "our DFT code", "known_error": "On alloys and other crystals with few anions or none in our tests, it missed measured formation enthalpies by 0.05 eV per atom and volumes by 1.5% on average. Its competing phases and elements may have used any of our builds. Put on one zero, their energies agreed within 0.13 meV per atom in nine of ten, but about one magnetic run in fifty ended in another state."}, "notes": ["A learned potential took the relaxation's first steps, and DFT finished it. No distortion of lower symmetry was looked for, except any that an order of spins or orbitals brings, so the crystal may be unstable against one.", "The values with spin–orbit coupling rest on a further run, with no atom moved. All the others leave it out. In our tests on six compounds, our DFT code and VASP differed by 0.01 eV per atom on average in the coupling's effect on the formation energy.", "The hull is built from a list of measured and predicted phases of these elements, in the same method. Most of those were relaxed by a learned potential and then loosely by DFT, which in a few left the potential's cell as it was.", "In our tests the cohesive energies of 22 transition metals missed by 0.4 eV per atom on average, and a compound carries its elements' errors in proportion.", "The states at the Fermi level are averaged over about 0.1 eV.", "A label such as In1 counts that element's sites, in the structure's order.", "The formation energy is relative to bcc Ba, fcc Pt and tetragonal In."], "structure": {"origin_choice": 2, "cell": {"a": 4.842, "c": 11.512}, "sites": [["Ba", "2c", 0.25, 0.25, 0.2384], ["Pt", "2c", 0.25, 0.25, 0.889], ["In", "2a", 0.75, 0.25, 0], ["In", "2b", 0.75, 0.25, 0.5], ["In", "2c", 0.25, 0.25, 0.6575]], "relaxed_in": "r²SCAN", "before_relaxation": {"source": "a guess, made by putting other elements into another crystal's structure, and relaxing or resizing it with learned potentials", "space_group": "P4/nmm", "origin_choice": 2, "cell": {"a": 4.805, "c": 11.644}, "sites": [["Ba", "2c", 0.25, 0.25, 0.2361], ["Pt", "2c", 0.25, 0.25, 0.8869], ["In", "2a", 0.75, 0.25, 0], ["In", "2b", 0.75, 0.25, 0.5], ["In", "2c", 0.25, 0.25, 0.6573]]}}, "values": {"formation_energy_eV_per_atom": -0.699, "energy_above_hull_meV_per_atom": 0, "cohesive_energy_eV_per_atom": 3.68, "band_gap_eV": 0.0, "states_at_fermi_level_per_eV_per_atom": 0.53, "unenhanced_sommerfeld_coefficient_mJ_per_K2_per_mol_of_atoms": 1.24, "density_g_per_cm3": 8.33, "volume_Å3_per_atom": 26.99, "magnetic_order": "none", "formation_energy_with_spin_orbit_eV_per_atom": -0.689, "band_gap_with_spin_orbit_eV": 0.0, "states_at_fermi_level_with_spin_orbit_per_eV_per_atom": 0.53, "dimensions_of_bonding": 3, "is_polar": false, "nearest_neighbours_Å": {"Pt–In": 2.66, "In–In": 3.02, "Ba–In": 3.63}, "neighbours": {"Ba": "12 In (4 at 3.63, 4 at 3.66 and 4 at 3.86 Å) and 4 Pt at 3.72 Å", "Pt": "5 In (1 at 2.66 and 4 at 2.74 Å) and 4 Ba at 3.72 Å", "In1": "4 Pt at 2.74 Å, 4 In at 3.42 Å and 4 Ba at 3.66 Å", "In2": "8 In (4 at 3.02 and 4 at 3.42 Å) and 4 Ba at 3.86 Å [distorted cuboctahedron]", "In3": "1 Pt at 2.66 Å, 4 In at 3.02 Å and 4 Ba at 3.63 Å"}, "lowest_mixture_of_other_formulas": [{"formula": "BaPt2In5", "space_group": "Immm", "share_of_atoms": 0.533, "formation_energy_eV_per_atom": -0.673, "structure_is_from": "Alexandria"}, {"formula": "BaPtIn2", "space_group": "Cmcm", "share_of_atoms": 0.267, "formation_energy_eV_per_atom": -0.779, "structure_is_from": "the Materials Project"}, {"formula": "BaIn2", "space_group": "Imma", "share_of_atoms": 0.2, "formation_energy_eV_per_atom": -0.655, "structure_is_from": "the Materials Project"}], "energy_above_that_mixture_meV_per_atom": -2}, "notes_on_the_results": {"notes": ["Another structure of this formula, one from the Materials Project in space group I4mm, lies 11 meV per atom above the crystal.", "The relaxed crystal is itself among the listed phases, one built by analogy with a form of BaPdPtIn₂.", "No moments survive from a start with parallel spins."]}, "run_times": {"relaxation_and_ground_state": ["The learned potential PET-MAD, first guess at the structure, which DFT may not use (10 atoms): 8 s on 4 vCPUs (AMD EPYC).", "Our DFT code, r²SCAN single point, 4 runs (10 atoms): from 10 s (150 k-points, light settings) to 17 s (300 k-points) on 4 vCPUs (AMD EPYC), summing to 55 s.", "Our DFT code, r²SCAN relaxation (10 atoms, 144 k-points, 6 steps): 12 s on 16 vCPUs (AMD EPYC).", "Our DFT code, r²SCAN single point with band energies (10 atoms, 192 k-points, bands at 104 k-points): 14 s on 16 vCPUs (AMD EPYC).", "Our DFT code, r²SCAN single point with density of states (10 atoms, 72 k-points, 576-point k-mesh for the density of states): 21 s on 4 vCPUs (AMD EPYC).", "Our DFT code, r²SCAN+SOC single point with density of states (10 atoms, 72 k-points, 576-point k-mesh for the density of states): 23 s on 16 vCPUs (AMD EPYC).", "Together these used 19 vCPU-minutes."]}}